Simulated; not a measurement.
{"formula": "RbAmSe4", "space_group": "P4/nbm", "property": "relaxed structure and formation energy", "method": {"name": "r²SCAN+rVV10", "program": "dft", "known_error": "On compounds of Pa to Cm in our tests, with or without rVV10, it missed over 50 measured formation enthalpies by 0.07 to 0.08 eV per atom and 147 volumes by 2.2% on average."}, "notes": ["DFT took every step of the relaxation. No distortion of lower symmetry was looked for, except any that an order of spins or orbitals brings, so the crystal may be unstable against one.", "The values with spin–orbit coupling rest on a further run, with no atom moved and the spins started along c. All the others leave it out. With Pa to Cm we haven't tested the coupling's effect on the formation energy against measurement, and it can differ much between functionals and between programs.", "The hull is built from a list of measured and predicted phases of these elements, in the same method. Most of those were relaxed by a learned potential and then loosely by DFT, which in a few left the potential's cell as it was.", "In our tests the cohesive energies of Th to Cm missed by up to 1 eV per atom.", "The density takes Am's mass number as 243.", "The states at the Fermi level are averaged over about 0.1 eV.", "Our list of phases has no other structure of this formula, so none was compared.", "Nearly all the compounds of Am from which the hull is built are copies of like elements' compounds, so a missing competing phase is likelier than usual.", "A partly filled 5f shell has several states in r²SCAN, and a calculation can end in one that is up to 0.1 eV per atom above the lowest, with another gap and another ranking of the magnetic orders. In our tests against measurement, r²SCAN bound trivalent americium too weakly, by about 0.8 eV for each Am atom, and tetravalent by 0.4. So it can make americium divalent where it really isn't.", "The moments on americium are the spins alone, without the orbital moment. In trivalent americium, the usual kind, the orbital moment cancels the spin, so americium may really have no moment.", "Americium has no stable isotope, so this crystal is radioactive.", "r²SCAN puts the filled 5f levels of americium too high and the empty ones too low, which can close a gap, and then makes its magnetic order unreliable.", "r²SCAN+rVV10 can give a metal moments that are too large, or that the real one lacks, and can choose the wrong order."], "caution": "Some of these results are doubtful; see the notes after them.", "structure": {"origin_choice": 2, "cell": {"a": 6.275, "c": 8.662}, "sites": [["Rb", "2a", 0.25, 0.25, 0], ["Am", "2b", 0.25, 0.25, 0.5], ["Se", "8m", 0.1154, 0.8846, 0.293]], "relaxed_in": "r²SCAN+rVV10", "before_relaxation": {"source": "a guess, made by putting other elements into another crystal's structure, with its cell estimated from like compounds, by learned potentials and a fit to DFT's volumes", "space_group": "P4/nbm", "origin_choice": 2, "cell": {"a": 6.366, "c": 8.644}, "sites": [["Rb", "2a", 0.25, 0.25, 0], ["Am", "2b", 0.25, 0.25, 0.5], ["Se", "8m", 0.1149, 0.8851, 0.2982]]}}, "values": {"formation_energy_eV_per_atom": -1.21, "energy_above_hull_meV_per_atom": 0, "cohesive_energy_eV_per_atom": 3.59, "band_gap_eV": 0.0, "states_at_fermi_level_per_eV_per_atom": 0.35, "unenhanced_sommerfeld_coefficient_mJ_per_K2_per_mol_of_atoms": 0.83, "density_g_per_cm3": 6.27, "volume_Å3_per_atom": 28.43, "magnetic_order": "ferromagnetic", "kind_of_order_is_decided_in_this_method": false, "net_moment_μB_per_formula_unit": 6.06, "formation_energy_with_spin_orbit_eV_per_atom": -1.224, "band_gap_with_spin_orbit_eV": 0.0, "states_at_fermi_level_with_spin_orbit_per_eV_per_atom": 0.58, "dimensions_of_bonding": 3, "is_polar": false, "nearest_neighbours_Å": {"Se–Se": 2.39, "Am–Se": 3.03, "Rb–Se": 3.52}, "neighbours": {"Rb": "8 Se at 3.52 Å", "Am": "8 Se at 3.03 Å [AmSe₈ square antiprism]", "Se": "1 Se at 2.39 Å, 2 Am at 3.03 Å and 2 Rb at 3.52 Å"}, "lowest_mixture_of_other_formulas": [{"formula": "AmSe2", "space_group": "P2_1/c", "share_of_atoms": 0.5, "formation_energy_eV_per_atom": -1.591, "structure_is_by_analogy": true}, {"formula": "Rb2Se5", "space_group": "P2_12_12_1", "share_of_atoms": 0.292, "formation_energy_eV_per_atom": -0.71, "structure_is_from": "the Materials Project"}, {"formula": "Rb2Se3", "space_group": "Cmc2_1", "share_of_atoms": 0.208, "formation_energy_eV_per_atom": -0.967, "structure_is_from": "the Materials Project"}], "energy_above_that_mixture_meV_per_atom": -6}, "notes_on_the_results": {"notes": ["Another state ties with parallel spins, which are shown by convention.", "Through its 8 Se, Am shares edges with 4 Am. That count leaves out Rb.", "The formation energy is relative to bcc Rb, double hcp Am (antiferromagnetic in r²SCAN+rVV10, unlike the real metal) and trigonal Se.", "The relaxed crystal is itself among the listed phases, one built by analogy with a form of RbSmSe₄.", "The magnetic order is undecided, since the lowest states are too close to rank with confidence.", "Spin–orbit coupling's change in the states at the Fermi level is so large that it may come from a sharp peak in the density of states, and is then unreliable."]}, "run_times": {"relaxation_and_ground_state": ["r²SCAN+rVV10 single point, 6 runs (12 atoms, spin-polarised): from 31 s to 59 s (both of those: 64 k-points, light settings) on 4 vCPUs (AMD EPYC), summing to 4.5 min.", "r²SCAN+rVV10 single point, 15 runs (spin-polarised): from 27 s (12 atoms, 216 k-points, light settings) to 4.8 min (48 atoms, 54 k-points, light settings) on 16 vCPUs (Intel Xeon), summing to 21 min.", "r²SCAN+rVV10 relaxation, 3 runs (12 atoms, spin-polarised): from 1.7 min (256 k-points, 4 steps) to 3.9 min (108 k-points, 8 steps) on 16 vCPUs, summing to 7.3 min.", "r²SCAN+rVV10 single point with band energies, 2 runs (12 atoms, 256 k-points, spin-polarised): 47 s (bands at 11 k-points) and 68 s (bands at 88 k-points) on 16 vCPUs.", "r²SCAN+rVV10 single point with density of states (12 atoms, 64 k-points, 512-point k-mesh for the density of states, spin-polarised): 20 s on 16 vCPUs (AMD EPYC).", "r²SCAN+rVV10+SOC single point with density of states (12 atoms, 64 k-points, 512-point k-mesh for the density of states): 3.9 min on 16 vCPUs (AMD EPYC).", "Together these used 9.4 vCPU-hours."]}}